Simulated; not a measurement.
{"material": "Fd-3m MgCu₂(111) on R3m KNO₃(11-20)", "family": "metals on semiconductors and insulators", "design": {"substrate": "KNO3", "film": "MgCu2", "fit": 1}, "method": "One abrupt interface between two stoichiometric slabs in vacuum, at 0 K, with the film strained to the substrate. Indices are on the axes of each space group's standard setting. Each crystal was relaxed beforehand in r²SCAN+rVV10 in VASP. The learned potential PET-MAD ranked its faces and endings, and with D3 chose the arrangement, and but for magnetic metals and some other magnets set the film's thinning and inner displacements and each slab's far face, which DFT holds as they are. r²SCAN+rVV10 in our DFT code (PAW, 480 eV, dipole correction) relaxed up to 6 Å on each side of the interface, and the same atoms of each slab alone, for up to three pairs of endings. The values are those of the pair with the highest work of separation less the cost of its two cuts, which is the potential's less what the bare slabs gain in DFT. Band edges are those of the unstrained bulk crystals in HSE06, plus any spin–orbit shift from r²SCAN in VASP, lined up by the atoms' potentials in each slab's middle, and followed to the interface along any field there.", "check_against_measurements": {"summary": "The barriers were compared with published measurements on 249 pairs, whatever face was measured and with a pair's two barriers related by its measured gap, and were 0.45 eV off for electrons and 0.53 for holes (root mean square), with the largest misses on wide gaps. Their differences between two substrates under one metal beat predicting none, though for electrons only narrowly without the gaps of over 5 eV, but those between two metals on one substrate didn't: they were 0.44 eV off against 0.38, though 70% of those measured at 0.2 eV or more had the right sign. The works were compared with those of 62 pairs, mostly from liquid drops on ceramics or glass and then raised by 28% (the median by which the solid metals' calculated surface energies exceed their liquids' measured surface tensions), and were 0.76 J/m² too high on average, most of all on nitrides, SiC and diamond, and their differences were worse than predicting none (1.04 against 0.54 J/m²). The dipole is unchecked. Where two metals' barriers were calculated to differ by 0.65 eV or more, the measured difference was typically a third of that, so a ranking of metals is the calculation's, and may not hold in real contacts. The 25 electron barriers that were calculated at 0.6 eV or less, with 1.5 eV or more for holes, were 0.5 eV too low on average. About a fifth of the library was added after this comparison: most of its magnets, ordered alloys and semimetals, every crystal of over 24 atoms, and those with Pr, Nd or a noble gas. Eleven electron barriers with those metals, seven of them Cr's, were then 0.77 eV off, or 0.43 without Cr on BN, which was 2.2 eV too low. Three more were stopped unfinished.", "properties": {"electron barrier": {"bar": "missed, with an error in a change of substrate of 0.63 eV, against a bar of 0.40 and 1.31 for predicting no change", "least_change_taken_as_resolved": "0.65 eV"}, "hole barrier": {"bar": "missed, with an error in a change of substrate of 0.80 eV, against a bar of 0.40 and 1.71 for predicting no change", "least_change_taken_as_resolved": "0.8 eV"}}, "failed": {"a barrier's change between two metals on one substrate": "an error of 0.44 eV, against a bar of 0.40 and 0.38 for predicting no change", "work of separation": "an error in a change of 1.04 J/m², against a bar of 0.45 and 0.54 for predicting no change"}}, "known_limit": "Against measurements of liquid metals on crystals with a gap, this method's works of separation did worse than predicting no change. They are those of ideal, clean faces, and can be many times the measured ones, above all on diamond, SiC and nitrides.", "warnings": ["Nothing tests how far the two crystals would react in time, or whether this interface could be grown. Other faces, endings or oxygen contents can give very different values."], "caution": "Some of these results are doubtful; see the notes after them.", "substrate": {"formula": "KNO3", "space_group": "R3m", "lattice_lengths_A": [5.436, 5.436, 8.236], "face": "(11-20)", "cells_in_the_ending": 1, "outer_planes_before_relaxing": "O, KNO at 1.1 Å, O at 2.2 Å, O at 2.7 Å", "on_the_relaxed_bare_face": "each element's outermost atom lies at a depth of 0.0 Å for O, 0.8 Å for K and 0.9 Å for N", "hse06_gap_eV": 5.05, "r2scan_rvv10_gap_without_spin_orbit_coupling_eV": 3.55, "spin_orbit_coupling_included": false, "bare_ionisation_energy_eV": 7.63, "bare_electron_affinity_eV": 2.58}, "film": {"formula": "MgCu2", "space_group": "Fd-3m", "lattice_lengths_A": [6.94, 6.94, 6.94], "face": "(111)", "cells_in_the_ending": 1, "outer_planes_before_relaxing": "Mg, Cu₃ at 1.5 Å", "on_the_relaxed_bare_face": "each element's outermost atom lies at a depth of 0.0 Å for Mg and 1.3 Å for Cu", "note": "The lattice lengths are the unstrained crystal's, and the bare levels the strained film's.", "bare_work_function_eV": 3.04}, "fit": "4 cells of MgCu₂(111) on 3 of KNO₃(11-20), with [1-21] along [0001], in 77.6 Å² and 177 atoms; the film is strained by −3.1% and −4.1% in the plane and +2.5% along its normal", "values": {"electron_barrier_eV": 0.55, "hole_barrier_eV": 4.51, "work_of_separation_J_per_m2": 0.63, "shortest_distance_across_A": 2.0, "interface_dipole_eV": -0.09}, "standard_errors": {"electron_barrier_eV": 0.2, "hole_barrier_eV": 0.2, "interface_dipole_eV": 0.2}, "definitions": {"electron_barrier_eV": "The substrate's conduction edge less the Fermi level.", "hole_barrier_eV": "The Fermi level less the substrate's valence edge.", "work_of_separation_J_per_m2": "The energy to part the interface into two relaxed slabs, with the film still strained.", "shortest_distance_across_A": "The shortest distance between an atom of the substrate and one of the film.", "interface_dipole_eV": "How far joining raises the film's levels against the substrate's, from where a common vacuum level puts them.", "standard_errors": "Rough allowances for tied endings, a field in a slab, charge in r²SCAN's bands or a semimetal's gap on the k-mesh. They aren't statistical, and leave out the method's own error."}, "search": ["the learned potential PET-MAD, with D3's dispersion, relaxed 48 placings of 3 pairs of endings, and has a work of separation of 0.98 J/m² for this one", "KNO₃ ends, before relaxing and in one cell of its face, in O, KNO at 1.1 Å, O at 2.2 Å, O at 2.7 Å", "MgCu₂ ends, before relaxing and in one cell of its face, in Mg, Cu₃ at 1.5 Å"], "other_endings": ["in the same DFT with MgCu₂ ending in Mg, Cu at 0.5 Å, Mg at 1.0 Å, Cu₃ at 2.5 Å, which ranks 0.08 J/m² behind: electron barrier 0.51 eV, hole barrier 4.54 eV, dipole +0.98 eV and work of separation 0.50 J/m², with a bare work function of 4.06 eV for MgCu₂ and Mg–O nearest across (its joined cell's furthest atom, of O, moved 2.13 Å; less sure, for charge in r²SCAN's own bands and a rearranged joined cell)", "in the same DFT with MgCu₂ ending in Cu₃, Mg at 1.5 Å, Cu at 2.0 Å, Mg at 2.5 Å, which ranks 0.19 J/m² behind: electron barrier 0.70 eV, hole barrier 4.35 eV, dipole +1.41 eV and work of separation 0.40 J/m², with a bare work function of 4.69 eV for MgCu₂ and Cu–O nearest across (its joined cell's furthest atom, of O, moved 1.48 Å; less sure, for a rearranged joined cell)"], "bonding": "shortest distance across 2.00 Å (Mg–O, the film's atom first); contacts within 1.17 times their covalent radii and 0.7 Å of both atoms' shortest: Mg–O 6.4 per nm² at 2.00–2.14 Å", "structure": {"cell_A": [[5.423, 6.199, 0.0], [-7.087, 6.199, 0.0], [0.0, 0.0, 44.8]], "symbols": "O K N O O O K N O O O K N O O O K N O O O K N O O O K N O O O K N O O O K N O O O K N O O O K N O O O K N O O O K N O O O K N O O O K N O O O K N O O O K N O O O K N O O O K N O O O K N O O O K N O O O K N O O Cu Mg Cu Cu Cu Mg Cu Mg Cu Cu Cu Mg Cu Mg Cu Cu Cu Mg Cu Mg Cu Cu Cu Mg Cu Mg Cu Cu Cu Mg Cu Mg Cu Cu Cu Mg Cu Mg Cu Cu Cu Mg Cu Mg Cu Cu Cu Mg Cu Mg Cu Cu Cu Mg Cu Mg Cu Cu Cu Mg Cu Mg Cu Cu Cu Mg Cu Mg Cu Cu Cu Mg", "substrate_atoms": 105, "positions_from_the_learned_potential_A": [[-5.06, 4.58, 6.6], [-2.97, 6.21, 7.46], [0.34, 9.93, 7.52], [1.04, 8.9, 7.45], [-0.36, 10.15, 8.55], [-0.97, 7.01, 9.11], [1.83, 9.23, 10.19], [-0.5, 6.59, 10.19], [-3.71, 5.78, 10.17], [-0.96, 7.0, 11.28], [-0.32, 10.12, 11.85], [-2.98, 6.13, 12.94], [0.14, 9.7, 12.94], [1.1, 8.88, 12.94], [-0.32, 10.12, 14.03], [-0.95, 7.02, 14.57], [1.82, 9.23, 15.66], [-0.49, 6.6, 15.66], [-3.7, 5.78, 15.66], [-0.95, 7.02, 16.75], [-0.32, 10.12, 17.29], [-2.98, 6.13, 18.38], [0.14, 9.7, 18.38], [1.1, 8.88, 18.38], [-0.32, 10.12, 19.47], [-1.05, 6.97, 20.21], [1.85, 9.2, 21.0], [-0.59, 6.54, 21.27], [-3.81, 5.64, 21.6], [-1.07, 6.92, 22.38], [-0.43, 9.94, 22.8], [-3.02, 6.3, 24.13], [0.31, 9.8, 23.78], [1.16, 8.9, 23.86], [0.22, 10.67, 24.74], [3.28, 4.58, 6.6], [5.37, 6.21, 7.46], [3.26, 3.73, 7.52], [-3.13, 8.9, 7.45], [2.56, 3.95, 8.55], [-5.14, 7.01, 9.11], [-2.34, 9.23, 10.19], [-4.67, 6.59, 10.19], [4.63, 5.78, 10.17], [-5.13, 7.0, 11.28], [2.59, 3.92, 11.85], [5.36, 6.13, 12.94], [3.06, 3.5, 12.94], [-3.07, 8.88, 12.94], [2.59, 3.92, 14.03], [-5.12, 7.02, 14.57], [-2.35, 9.23, 15.66], [-4.66, 6.6, 15.66], [4.64, 5.78, 15.66], [-5.12, 7.02, 16.75], [2.59, 3.92, 17.29], [5.36, 6.13, 18.38], [3.06, 3.5, 18.38], [-3.07, 8.88, 18.38], [2.59, 3.92, 19.47], [-4.92, 7.0, 20.33], [-2.35, 9.23, 20.99], [-4.62, 6.58, 21.45], [4.68, 5.8, 21.17], [-5.09, 7.15, 22.49], [2.92, 3.92, 23.0], [5.31, 6.1, 23.78], [2.82, 3.41, 24.12], [-3.3, 8.98, 24.67], [1.76, 3.53, 24.82], [-0.89, 4.58, 6.6], [1.2, 6.21, 7.46], [-0.91, 3.73, 7.52], [-0.21, 2.7, 7.45], [-1.61, 3.95, 8.55], [3.2, 7.01, 9.11], [0.57, 3.03, 10.19], [3.67, 6.59, 10.19], [0.46, 5.78, 10.17], [3.21, 7.0, 11.28], [-1.58, 3.92, 11.85], [1.19, 6.13, 12.94], [-1.11, 3.5, 12.94], [-0.15, 2.68, 12.94], [-1.58, 3.92, 14.03], [3.22, 7.02, 14.57], [0.57, 3.03, 15.66], [3.68, 6.6, 15.66], [0.47, 5.78, 15.66], [3.22, 7.02, 16.75], [-1.58, 3.92, 17.29], [1.19, 6.13, 18.38], [-1.11, 3.5, 18.38], [-0.15, 2.68, 18.38], [-1.58, 3.92, 19.47], [3.22, 6.99, 20.1], [0.63, 3.04, 20.98], [3.68, 6.57, 21.17], [0.4, 5.76, 21.26], [3.19, 6.94, 22.27], [-1.03, 3.52, 23.1], [1.17, 6.14, 23.8], [-1.07, 3.47, 24.33], [-1.12, 2.36, 24.93], [-1.03, 4.57, 25.0], [-6.03, 6.88, 38.2], [0.19, 3.27, 37.74], [-5.6, 5.59, 36.23], [-0.29, 0.95, 36.23], [-5.13, 7.92, 36.23], [0.19, 3.27, 34.72], [-4.23, 8.95, 34.21], [-6.04, 6.88, 33.67], [-0.26, 4.55, 32.21], [1.53, 3.0, 32.22], [-0.72, 2.23, 32.21], [-6.03, 6.88, 30.67], [0.22, 3.25, 30.23], [-4.2, 8.94, 29.58], [0.63, 1.98, 28.19], [-4.72, 6.63, 27.99], [1.1, 4.32, 28.24], [0.29, 10.42, 26.71], [-2.49, 3.78, 38.2], [-3.36, 6.37, 37.74], [-2.06, 2.49, 36.23], [-3.83, 4.05, 36.23], [-1.59, 4.82, 36.23], [-3.36, 6.37, 34.72], [-0.69, 5.85, 34.21], [-2.49, 3.78, 33.67], [-3.79, 7.66, 32.17], [-2.03, 6.1, 32.17], [-4.27, 5.33, 32.17], [-2.52, 3.78, 30.71], [-3.38, 6.39, 30.11], [-0.7, 5.86, 29.66], [-2.97, 5.05, 28.12], [-1.2, 3.52, 28.37], [-2.46, 7.37, 27.99], [-1.58, 1.51, 26.72], [1.99, 5.33, 38.2], [1.13, 7.92, 37.74], [2.42, 4.04, 36.23], [0.65, 5.6, 36.23], [2.9, 6.37, 36.23], [1.13, 7.92, 34.72], [3.8, 7.4, 34.21], [1.99, 5.33, 33.67], [0.68, 9.2, 32.16], [2.45, 7.65, 32.17], [0.21, 6.88, 32.17], [1.99, 5.32, 30.68], [1.1, 7.86, 30.11], [3.78, 7.37, 29.64], [1.55, 6.62, 27.88], [3.32, 5.12, 28.04], [2.0, 8.95, 28.16], [-4.32, 9.03, 26.6], [-1.55, 8.43, 38.2], [-2.42, 11.02, 37.74], [-1.12, 7.14, 36.23], [-2.89, 8.7, 36.23], [-0.65, 9.47, 36.23], [-2.42, 11.02, 34.72], [0.25, 10.5, 34.21], [-1.55, 8.43, 33.67], [4.23, 6.1, 32.17], [-1.08, 10.75, 32.16], [-3.32, 9.98, 32.16], [-1.56, 8.43, 30.66], [-2.42, 11.03, 30.1], [0.23, 10.5, 29.61], [-2.0, 9.71, 28.09], [-0.25, 8.13, 28.03], [-1.53, 12.08, 27.98], [-0.73, 5.52, 26.77]], "relaxed_positions_A": [[-5.06, 4.58, 6.6], [-2.97, 6.21, 7.46], [0.34, 9.93, 7.52], [1.04, 8.9, 7.45], [-0.36, 10.15, 8.55], [-0.97, 7.01, 9.11], [1.83, 9.23, 10.19], [-0.5, 6.59, 10.19], [-3.71, 5.78, 10.17], [-0.96, 7.0, 11.28], [-0.32, 10.12, 11.85], [-2.98, 6.13, 12.94], [0.14, 9.7, 12.94], [1.1, 8.88, 12.94], [-0.32, 10.12, 14.03], [-0.95, 7.02, 14.57], [1.82, 9.23, 15.66], [-0.49, 6.6, 15.66], [-3.7, 5.78, 15.66], [-0.95, 7.02, 16.75], [-0.32, 10.12, 17.29], [-2.98, 6.13, 18.38], [0.14, 9.7, 18.38], [1.1, 8.88, 18.38], [-0.32, 10.12, 19.47], [-0.99, 7.03, 20.03], [1.89, 9.21, 21.08], [-0.54, 6.58, 21.11], [-3.75, 5.78, 21.17], [-1.03, 6.94, 22.2], [-0.31, 10.03, 22.58], [-3.06, 6.25, 23.86], [0.32, 9.8, 23.63], [1.04, 8.8, 23.78], [0.23, 10.68, 24.58], [3.28, 4.58, 6.6], [5.37, 6.21, 7.46], [3.26, 3.73, 7.52], [-3.13, 8.9, 7.45], [2.56, 3.95, 8.55], [-5.14, 7.01, 9.11], [-2.34, 9.23, 10.19], [-4.67, 6.59, 10.19], [4.63, 5.78, 10.17], [-5.13, 7.0, 11.28], [2.59, 3.92, 11.85], [5.36, 6.13, 12.94], [3.06, 3.5, 12.94], [-3.07, 8.88, 12.94], [2.59, 3.92, 14.03], [-5.12, 7.02, 14.57], [-2.35, 9.23, 15.66], [-4.66, 6.6, 15.66], [4.64, 5.78, 15.66], [-5.12, 7.02, 16.75], [2.59, 3.92, 17.29], [5.36, 6.13, 18.38], [3.06, 3.5, 18.38], [-3.07, 8.88, 18.38], [2.59, 3.92, 19.47], [-5.14, 7.03, 20.07], [-2.36, 9.22, 21.08], [-4.71, 6.59, 21.16], [4.64, 5.77, 21.04], [-5.19, 7.01, 22.24], [2.82, 3.93, 22.8], [5.2, 5.93, 23.73], [2.68, 3.18, 23.83], [-3.35, 8.89, 24.43], [1.65, 3.33, 24.6], [-0.89, 4.58, 6.6], [1.2, 6.21, 7.46], [-0.91, 3.73, 7.52], [-0.21, 2.7, 7.45], [-1.61, 3.95, 8.55], [3.2, 7.01, 9.11], [0.57, 3.03, 10.19], [3.67, 6.59, 10.19], [0.46, 5.78, 10.17], [3.21, 7.0, 11.28], [-1.58, 3.92, 11.85], [1.19, 6.13, 12.94], [-1.11, 3.5, 12.94], [-0.15, 2.68, 12.94], [-1.58, 3.92, 14.03], [3.22, 7.02, 14.57], [0.57, 3.03, 15.66], [3.68, 6.6, 15.66], [0.47, 5.78, 15.66], [3.22, 7.02, 16.75], [-1.58, 3.92, 17.29], [1.19, 6.13, 18.38], [-1.11, 3.5, 18.38], [-0.15, 2.68, 18.38], [-1.58, 3.92, 19.47], [3.21, 7.01, 19.96], [0.62, 3.08, 21.14], [3.67, 6.56, 21.04], [0.44, 5.79, 21.1], [3.17, 6.94, 22.13], [-1.41, 3.63, 22.93], [1.19, 6.03, 23.75], [-1.24, 3.51, 24.16], [-1.3, 2.37, 24.72], [-1.09, 4.59, 24.85], [-6.1, 6.82, 38.08], [0.12, 3.21, 37.61], [-5.67, 5.53, 36.1], [-0.35, 0.88, 36.1], [-5.2, 7.85, 36.11], [0.12, 3.2, 34.59], [-4.3, 8.88, 34.08], [-6.1, 6.81, 33.54], [-0.32, 4.49, 32.06], [1.47, 2.95, 32.08], [-0.78, 2.16, 32.05], [-6.08, 6.83, 30.51], [0.19, 3.2, 30.06], [-4.24, 8.9, 29.34], [0.59, 1.94, 28.01], [-4.76, 6.6, 27.86], [1.07, 4.28, 28.05], [0.28, 10.36, 26.55], [-2.56, 3.72, 38.08], [-3.42, 6.31, 37.61], [-2.12, 2.43, 36.1], [-3.89, 3.98, 36.1], [-1.65, 4.75, 36.11], [-3.42, 6.3, 34.59], [-0.75, 5.78, 34.08], [-2.56, 3.71, 33.54], [-3.85, 7.6, 32.03], [-2.09, 6.04, 32.04], [-4.33, 5.27, 32.03], [-2.57, 3.73, 30.56], [-3.43, 6.34, 29.98], [-0.74, 5.82, 29.49], [-3.0, 5.01, 27.99], [-1.23, 3.49, 28.21], [-2.5, 7.35, 27.88], [-1.64, 1.53, 26.54], [1.93, 5.27, 38.08], [1.06, 7.86, 37.61], [2.36, 3.98, 36.1], [0.59, 5.53, 36.1], [2.83, 6.3, 36.11], [1.06, 7.85, 34.59], [3.73, 7.33, 34.08], [1.93, 5.26, 33.54], [0.62, 9.14, 32.03], [2.39, 7.59, 32.03], [0.15, 6.82, 32.03], [1.95, 5.27, 30.52], [1.04, 7.82, 29.98], [3.73, 7.32, 29.44], [1.51, 6.58, 27.83], [3.28, 5.08, 27.8], [1.97, 8.92, 28.04], [-4.34, 8.97, 26.32], [-1.62, 8.37, 38.08], [-2.48, 10.96, 37.61], [-1.19, 7.08, 36.1], [-2.96, 8.63, 36.1], [-0.71, 9.4, 36.11], [-2.48, 10.95, 34.59], [0.19, 10.43, 34.08], [-1.62, 8.36, 33.54], [4.17, 6.04, 32.02], [-1.15, 10.7, 32.01], [-3.38, 9.91, 32.0], [-1.62, 8.39, 30.5], [-2.48, 10.98, 29.92], [0.17, 10.46, 29.42], [-2.03, 9.68, 27.89], [-0.29, 8.1, 27.91], [-1.57, 12.04, 27.84], [-0.79, 5.51, 26.62]], "largest_force_eV_per_A": 0.232}, "notes_on_the_results": {"warnings": ["The Fermi level has reached r²SCAN's own conduction band, whose carriers hold it back, so the barriers are less sure. The edges are read just behind the relaxed atoms.", "The joined cell has rearranged, moving an atom of O in KNO₃ by 1.5 Å, and another search could end elsewhere.", "The calculated cell of KNO₃ differs in shape from its measured one by over 5%, so the fit and the strains may not be the real crystal's."]}, "run_times": ["structure search with the learned potential PET-MAD and D3 (177 atoms): 803 s on 16 vCPUs (AMD EPYC).", "r²SCAN+rVV10 potentials and edges of a bulk crystal in our DFT code (5 atoms): 4 s on 16 vCPUs (AMD EPYC).", "HSE06 band edges of a bulk crystal in our DFT code (5 atoms): 14 s on 16 vCPUs (AMD EPYC).", "r²SCAN+rVV10 relaxation of a slab in our DFT code, 7 runs (72 to 177 atoms): 87 to 1,781 s each on 16 vCPUs (Intel Xeon).", "r²SCAN+rVV10 single point of a slab in our DFT code, 7 runs (72 to 177 atoms): 70 to 827 s each on 16 vCPUs (Intel Xeon)."]}